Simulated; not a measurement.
{"formula": "Sr2Au5Sn2", "space_group": "C2/m", "property": "plasma frequency and Fermi velocity", "method": {"name": "r²SCAN", "program": "The DFT code and BoltzTraP2 26.3.1", "known_error": "In our tests on 28 metals, its plasma frequencies missed the measured ones by 13% in the median and were mostly too high, most of all in the magnets Fe and FeSn, at 1.7 and 2.6 times the measured."}, "notes": ["BoltzTraP2 interpolated the bands from 5440 irreducible k-points. The sums over the Fermi surface are at 300 K, without spin–orbit coupling. The plasma frequency is Drude's, unscreened. All electrons are taken to have one mean free path λ, which isn't calculated. Correlations that make electrons heavier are left out."], "structure": {"cell": {"a": 14.653, "b": 4.816, "c": 7.257, "beta": 116.78}, "sites": [["Sr", "4i", 0.3382, 0, 0.9272], ["Au", "2a", 0, 0, 0], ["Au", "4i", 0.091, 0, 0.7426], ["Au", "4i", 0.3332, 0, 0.3872], ["Sn", "4i", 0.1353, 0, 0.4089]], "relaxed_in": "r²SCAN", "starting_structure": "a calculated one from the Alexandria database"}, "values": {"plasma_frequency_eV": 3.45, "rms_fermi_velocity_1e5_m_per_s": 5.29, "resistivity_times_mean_free_path_1e-16_ohm_m2": 23.7, "lowest_plasma_frequency_eV": 3.22, "highest_plasma_frequency_eV": 3.78, "resistivity_times_mean_free_path_along_best_axis_1e-16_ohm_m2": 20.2, "resistivity_times_mean_free_path_along_worst_axis_1e-16_ohm_m2": 26.6}, "ground_state": {"method": "r²SCAN", "program": "dft", "energy_above_hull_meV_per_atom": 111, "magnetic_order": "none"}, "notes_on_the_results": {"notes": ["The plasma frequency is 3.78 eV at 18° from c, 3.33 along b and 3.22 at 18° from the normal to the bc plane, with a root mean square of 3.45. On their own k-mesh, these sums have 0.41 states per eV and atom at the Fermi level.", "The resistivity times λ is 20.2 × 10⁻¹⁶ Ω m² at 19° from c, 25.3 along b and 26.6 at 19° from the normal to the bc plane, with a harmonic mean of 23.7."]}, "run_times": {"this_property": ["r²SCAN single point with band energies, 14 runs (9 atoms, 192 k-points): from 12 s (bands at 320 k-points) to 74 s (bands at 943 k-points) on 16 vCPUs, summing to 7.7 min.", "BoltzTraP2, band interpolation and Boltzmann transport, 4 runs (9 atoms, 5 bands): from 4 s (94 irreducible k-points) to 15 s (1,886 irreducible k-points) on 4 vCPUs (Intel Xeon), summing to 30 s.", "BoltzTraP2, band interpolation and Boltzmann transport (9 atoms, 5 bands, 5,440 irreducible k-points): 71 s on 32 vCPUs (Intel Xeon).", "Together these used 2.7 vCPU-hours."]}}